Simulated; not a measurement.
{"formula": "MgPdSn", "space_group": "F-43m", "property": "Bader charges", "method": {"name": "r²SCAN, with Bader's analysis of the density", "program": "our DFT code", "known_error": "In our tests on over 100 crystals, our DFT code's and VASP's mean charges of an element differed by 0.01 e in the median, and by about 0.3 e at most, in perchlorates, where our DFT code's match a calculation with all the electrons."}, "notes": ["A Bader charge is not an oxidation state: in a salt it's usually smaller, and in an alloy it also counts how the atoms share the space.", "Our own script averages the atoms' charges, and gives any maximum of the density on a bond between two like atoms of a non-metal or metalloid to those atoms.", "Electrons between the atoms, as in an electride, count as an atom's unless the density has a maximum there.", "The values leave out spin–orbit coupling."], "values": {"mean_charges_e": {"Mg": 1.57, "Pd": -1.55, "Sn": -0.03}, "mean_basin_volumes_Å3": {"Mg": 6.6, "Pd": 28.1, "Sn": 27.8}}, "structure": {"cell": {"a": 6.3}, "sites": [["Mg", "4a", 0, 0, 0], ["Pd", "4c", 0.25, 0.25, 0.25], ["Sn", "4b", 0.5, 0.5, 0.5]], "relaxed_in": "r²SCAN", "starting_structure": "a calculated one, made by putting other elements into a structure from the Materials Project or the Crystallography Open Database and relaxing it with the learned potential PET-OMat"}, "ground_state": {"method": "r²SCAN", "program": "our DFT code", "energy_above_hull_meV_per_atom": 0, "magnetic_order": "none"}, "run_times": {"this_property": ["Our DFT code, r²SCAN single point with Bader charges (3 atoms, 15×15×15 k-mesh): 10 s on 4 vCPUs (AMD EPYC)."]}}